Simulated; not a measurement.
{"formula": "CeNi2F8", "space_group": "C2/m", "property": "band gap", "method": {"name": "HSE06, without phonons or spin–orbit coupling", "program": "dft", "known_error": "In our tests on 44 magnetic insulators of 3d metals, HSE06 missed the measured gap, mostly an edge of absorption, by 0.7 eV on average, and was usually too wide."}, "notes": ["Whether the gap is direct is judged in the zone of the magnetic cell, which is twice as large as the crystal's primitive cell and folds its bands.", "The remaining notes are on the crystal's structure and ground state.", "r²SCAN+U can choose the wrong magnetic order, or give one to a crystal that really has none."], "structure": {"cell": {"a": 6.299, "b": 9.621, "c": 3.897, "beta": 101.91}, "sites": [["Ce", "2a", 0, 0, 0], ["Ni", "4h", 0, 0.3402, 0.5], ["F", "4g", 0, 0.2334, 0], ["F", "4i", 0.3737, 0, 0.1794], ["F", "8j", 0.1937, 0.1262, 0.5775]], "relaxed_in": "r²SCAN+U (U = 1 eV on Ce and 2.4 eV on Ni)", "starting_structure": "a calculated one from the Alexandria database"}, "values": {"band_gap_eV": 2.02, "gap_type": "direct", "least_direct_gap_eV": 2.02, "sizes_of_the_largest_moments_within_atomic_spheres_μB": {"Ni": 1.78}}, "ground_state": {"method": "r²SCAN+U", "program": "dft", "energy_above_hull_meV_per_atom": 221, "band_gap_eV": 0.97, "magnetic_order": "antiferromagnetic"}, "run_times": {"this_property": ["HSE06 single point with band energies (22 atoms, 30 k-points, bands at 4 k-points, spin-polarised): 5.9 min on 16 vCPUs (Intel Xeon)."]}}